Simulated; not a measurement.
{"formula": "NaCr2RhO8", "space_group": "C2/m", "property": "effective masses", "method": {"name": "r²SCAN without spin–orbit coupling or phonons, as the bare bands' conductivity masses, averaged over each edge's carriers at 300 K", "program": "The DFT code and BoltzTraP2 26.3.1", "known_error": "We have no test on the edges of a gap that may lie between d levels, whose masses depend strongly on the functional."}, "notes": ["A carrier's mass is the harmonic mean over directions.", "The distance to the next band is the least at one k-point, among the states within 0.1 eV of the edge.", "Values are capped at 50 mₑ. A heavier mass is only rough, and the interpolation's noise can make it far too light.", "Coordinates of k are in the reciprocal axes of the conventional cell."], "caution": "Some of these results are doubtful; see the notes after them.", "values": {"electron_mass_mₑ": 1.3, "electron_masses_by_direction_mₑ": {"along a": 0.86, "along b": 0.99, "normal to the ab plane": 5.2}, "electron_density_of_states_mass_mₑ": 2.4, "effective_density_of_conduction_states_at_300_K_per_cm3": 9.1e+19, "conduction_bottom_at": "near k = (0.46, 0, 0.15)", "distance_to_the_next_conduction_band_eV": 0.44, "hole_mass_mₑ": 2.7, "hole_masses_by_direction_mₑ": {"along b": 0.96, "at 4° from c": 12, "at 4° from the normal to the bc plane": "over 50"}, "hole_density_of_states_mass_mₑ": 8.7, "effective_density_of_valence_states_at_300_K_per_cm3": 6.4e+20, "valence_top_at": "zone-boundary point k = (0.5, 0.5, −0.5)", "distance_to_the_next_valence_band_eV": 0.36}, "structure": {"cell": {"a": 8.412, "b": 5.505, "c": 6.837, "beta": 90.74}, "sites": [["Na", "2a", 0, 0, 0], ["Cr", "4i", 0.3619, 0, 0.724], ["Rh", "2c", 0, 0, 0.5], ["O", "4i", 0.2302, 0, 0.5447], ["O", "4i", 0.2794, 0, 0.9312], ["O", "8j", 0.0235, 0.2484, 0.2896]], "relaxed_in": "r²SCAN", "starting_structure": "a calculated one from the Open Quantum Materials Database"}, "ground_state": {"method": "r²SCAN", "program": "dft", "energy_above_hull_meV_per_atom": 0, "magnetic_order": "none"}, "notes_on_the_results": {"notes": ["Holes, whose edge lies at the zone-boundary point k = (0.5, 0.5, −0.5): 0.96 mₑ along b, 12.4 at 4° from c and 98 at 4° from the normal to the bc plane, with a harmonic mean of 2.65. Their density-of-states mass, with all bands and valleys, is 8.67 mₑ. At the edge's own wavevector, the next band lies 0.55 eV lower. Among the states within 0.1 eV of the edge, that vertical distance falls to about 0.36 eV.", "The gap of these bands, 0.93 eV, is well under HSE06's with spin–orbit coupling, 2.10, but HSE06 can overstate the gaps of such compounds, so either may be the nearer.", "The remaining notes are on the crystal's structure and ground state.", "In our tests on compounds of Rh, Ir, Pd, Pt or Au with oxygen or a halogen, so narrow a gap in r²SCAN was typically 45 to 65% narrower than HSE06's, which may itself be too wide."]}, "run_times": {"this_property": ["r²SCAN single point with band energies, 5 runs (12 atoms, 144 k-points): from 6 s (bands at 257 k-points) to 22 s (bands at 320 k-points) on 16 vCPUs, summing to 74 s.", "r²SCAN single point with band energies (12 atoms, 144 k-points, bands at 1 k-point): 20 s on 4 vCPUs (Intel Xeon).", "BoltzTraP2, band interpolation and Boltzmann transport (12 atoms, 5 bands, 598 irreducible k-points): 11 s on 4 vCPUs (AMD EPYC).", "Together these used 22 vCPU-minutes."]}}